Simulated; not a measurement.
{"formula": "CuInP2S6", "space_group": "Cc", "property": "Seebeck coefficient against doping and temperature", "of": {"carriers": "electrons"}, "method": {"name": "Boltzmann equation at a constant relaxation time, on HSE06's bands with spin–orbit coupling, as our own script fitted them to its levels and r²SCAN's", "program": "The DFT code and BoltzTraP2 26.3.1", "known_error": "In our only tests with gaps over 1 eV in r²SCAN, on three oxides and TiCoSb, whose gaps reach 2.2 eV, it fell short of all 14 measured coefficients, typically by a third. Our checks add no k-points between the lines that a note describes, so a value can occasionally be off by several times what they show, above all where many bands cross near an edge, as in a supercell."}, "notes": ["Each mass is that of one parabolic band with as many electrons and the same conductivity or Seebeck coefficient.", "The values without an axis are for grains of all orientations side by side. In so low a symmetry the axes are the conductivity's principal ones, which are found anew at each doping and temperature.", "While one sign of carrier conducts, the coefficient depends on how the relaxation time changes with energy, and not on its length. The second set of values has scattering in proportion to the density of states, which in doped crystals missed measurements by more, nearly always falling short, and sometimes had the wrong sign.", "Doping only moves the Fermi level in the static crystal's bands, which is crude at 10²¹ per cm³. Phonon drag and polarons are left out, and whether the crystal can be so doped or so heated isn't calculated.", "The remaining notes are on the crystal's structure and ground state.", "r²SCAN+rVV10 puts Cu's and Ag's filled d levels too high, so such a compound's gap is typically 0.6 to 1.1 eV too narrow, and can close."], "caution": "Some of these results are doubtful; see the notes after them.", "values": {"net_doping_per_cm3": [1e+18, 1e+19, 1e+20, 1e+21], "seebeck_coefficient_microvolt_per_K": {"300 K": [-369, -182, -56, -35], "600 K": [-462, -268, -107, -52], "900 K": [-527, -331, -159, -67]}, "seebeck_coefficient_with_scattering_by_density_of_states_microvolt_per_K": {"300 K": [-319, -138, -24, 80], "600 K": [-405, -212, -52, 77], "900 K": [-459, -264, -86, 54]}, "seebeck_coefficient_by_axis_microvolt_per_K": {"best conducting": {"300 K": [-369, -182, -55, -35], "600 K": [-462, -268, -107, -52], "900 K": [-527, -331, -159, -67]}, "second": {"300 K": [-369, -182, -55, -33], "600 K": [-462, -268, -107, -51], "900 K": [-526, -331, -158, -66]}, "third": {"300 K": [-370, -184, -57, -40], "600 K": [-463, -269, -108, null], "900 K": [-528, -333, -160, null]}}, "conductivity_over_relaxation_time_1e18_per_ohm_m_s": {"300 K": [0.078, 0.77, 6.4, 26], "600 K": [0.07, 0.69, 5.9, 23], "900 K": [0.058, 0.57, 4.8, 20]}, "conductivity_over_relaxation_time_by_axis_1e18_per_ohm_m_s": {"best conducting": {"300 K": [0.11, 1.0, 8.6, 35], "600 K": [0.095, 0.93, 7.9, 31], "900 K": [0.078, 0.77, 6.5, 27]}, "second": {"300 K": [0.095, 0.92, 7.7, 30], "600 K": [0.085, 0.83, 7.1, 27], "900 K": [0.07, 0.69, 5.8, 24]}, "third": {"300 K": [0.035, 0.34, 2.9, 13], "600 K": [0.032, 0.31, 2.7, null], "900 K": [0.026, 0.26, 2.2, null]}}, "fermi_level_above_the_conduction_band_bottom_eV": {"300 K": [-0.04, 0.03, 0.18, 0.48], "600 K": [-0.15, -0.02, 0.16, 0.45], "900 K": [-0.28, -0.1, 0.12, 0.41]}, "conductivity_mass_in_electron_masses": {"300 K": [0.36, 0.37, 0.44, 1.1], "600 K": [0.4, 0.41, 0.48, 1.2], "900 K": [0.49, 0.49, 0.58, 1.4]}, "seebeck_mass_in_electron_masses": {"300 K": [0.38, 0.38, 0.41, 1.2], "600 K": [0.39, 0.39, 0.42, 0.88], "900 K": [0.43, 0.44, 0.48, 0.77]}, "highest_power_factor_over_relaxation_time_1e10_W_per_m_K2_s": {"300 K": 3.2, "600 K": 7.0, "900 K": 12}, "doping_at_that_power_factor_per_cm3": {"300 K": 1e+21, "600 K": 6e+19, "900 K": 1e+20}, "seebeck_coefficient_at_that_power_factor_microvolt_per_K": {"300 K": -35, "600 K": -140, "900 K": -141}, "with_a_coefficient_of_at_least_100_microvolt_per_K": {"highest_power_factor_over_relaxation_time_1e10_W_per_m_K2_s": {"300 K": 2.7}, "doping_at_that_power_factor_per_cm3": {"300 K": 2e+19}, "seebeck_coefficient_at_that_power_factor_microvolt_per_K": {"300 K": -139}}, "gap_of_these_bands_eV": 2.67}, "structure": {"cell": {"a": 6.092, "b": 10.552, "c": 13.259, "beta": 98.86}, "sites": [["Cu", "4a", 0, 0.0852, 0], ["In", "4a", 0.0405, 0.2483, 0.6358], ["P", "4a", 0.0101, 0.418, 0.0356], ["P", "4a", 0.0626, 0.4172, 0.206], ["S", "4a", 0.1343, 0.4137, 0.4914], ["S", "4a", 0.1741, 0.0971, 0.4891], ["S", "4a", 0.1786, 0.2659, 0.9888], ["S", "4a", 0.396, 0.4245, 0.2485], ["S", "4a", 0.4016, 0.073, 0.2442], ["S", "4a", 0.4282, 0.2469, 0.7451]], "relaxed_in": "r²SCAN+rVV10", "starting_structure": "a calculated one from the Open Quantum Materials Database"}, "ground_state": {"method": "r²SCAN+rVV10", "program": "dft", "energy_above_hull_meV_per_atom": 1, "magnetic_order": "none"}, "notes_on_the_results": {"notes": ["The bands are r²SCAN's, corrected by a fit to HSE06's own levels at 36 k-points. Near the edges the fit misses a point that is left out of it by about 6 meV, on average.", "The bands have a gap of 2.67 eV, against a gap of 1.90 eV in r²SCAN with spin–orbit coupling.", "The sums count the calculated bands' states within 1.2 eV of the band edges, with BoltzTraP2's limit on the Fermi function's argument (fd._FD_XMAX) set to 60. For the second set, our script finds the mean squared velocity at each energy in bins of 0.005 meV, on up to eight randomly shifted k-meshes.", "BoltzTraP2 interpolated the bands from 344 k-points that symmetry leaves distinct, and misses further points near the edges by about 4 meV. The crystal's lattice planes lie up to 13.1 Å apart, so each k-point near a band edge was put on a line of 12 across the zone, at right angles to those planes. As a check, the sums were repeated with lines of half as many, and with a Fourier series that is smoother from one line to the next, each time with other random shifts. That changes the given tables of Seebeck coefficients and conductivities by 5% or less, with a coefficient's size taken as at least 86 μV/K and at most 500. Any that it changes by over 5%, or doesn't give, is null, as is an axis's coefficient wherever its conductivity is. So is any mass or power factor that rests on one, or itself changes by over 10%, or whose best doping isn't settled.", "The highest power factor is sought among the dopings of 10¹⁷ to 10²¹ per cm³ that give the coefficient the carriers' own sign, and leave the Fermi level within 0.5 eV of the gap. At 300 K it is still rising at one of those limits. At 300 K its coefficient is under 100 μV/K in size, so the carriers' own conduction of heat would leave a poor thermoelectric."]}, "run_times": {"this_property": ["r²SCAN single point (20 atoms, 32 k-points): 17 s on 4 vCPUs (AMD EPYC).", "r²SCAN single point (20 atoms, 108 k-points): 17 s on 16 vCPUs (AMD EPYC).", "r²SCAN single point with band energies (20 atoms, 32 k-points, bands at 80 k-points): 25 s on 16 vCPUs (AMD EPYC).", "r²SCAN single point with band energies (20 atoms, 32 k-points, bands at 5 k-points): 21 s on 4 vCPUs (AMD EPYC).", "r²SCAN+SOC single point with band energies, 9 runs (20 atoms, 32 k-points): from 27 s (bands at 22 k-points) to 3.6 min (bands at 70 k-points) on 16 vCPUs, summing to 15 min.", "Gaussian-process model of a hybrid's correction to the bands, 3 runs: 1 to 3 s each on 4 vCPUs (AMD EPYC), summing to 6 s.", "HSE06+SOC single point with band energies, 3 runs (20 atoms, 12 k-points, light settings): from 3.0 min (bands at 9 k-points) to 5.2 min (bands at 12 k-points) on 32 vCPUs (AMD EPYC), summing to 12 min.", "BoltzTraP2, band interpolation and Boltzmann transport, 3 runs (20 atoms, 36 bands): from 27 s to 40 s (both of those: 344 irreducible k-points) on 4 vCPUs (AMD EPYC), summing to 98 s.", "Together these used 10 vCPU-hours."]}}